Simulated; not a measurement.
{"formula": "ScFeIn2", "space_group": "Cmcm", "property": "relaxed structure and formation energy", "method": {"name": "r²SCAN", "program": "dft", "known_error": "On magnetic metals in our tests, it missed measured formation enthalpies by 0.08 eV per atom and volumes by 2% on average. Its competing phases and elements may have used any of our builds. Put on one zero, their energies agreed within 0.13 meV per atom in nine of ten, but about one magnetic run in fifty ended in another state."}, "notes": ["The hull is built from a list of measured and predicted phases of these elements, in the same method. Most of those were relaxed by a learned potential and then loosely by DFT, which in a few left the potential's cell as it was.", "In our tests the cohesive energies of 22 transition metals missed by 0.4 eV per atom on average, and a compound carries its elements' errors in proportion.", "The states at the Fermi level are averaged over about 0.1 eV.", "The formation energy is relative to hcp Sc (ferromagnetic in r²SCAN, unlike the real metal; the moments lower that metal by about 40 meV per Sc atom), ferromagnetic bcc Fe and tetragonal In.", "Our list of phases has no other structure of this formula, so none was compared.", "r²SCAN puts the magnetic metals Cr, Fe and Co too low in energy beside many of their compounds, so one that has been made can seem unstable, most of all where that element is among its competing phases. In our tests, the formation energies of CoSb, Co₂P, Zr₂Co, HfCo₂, FeGe, FeSi and Cr₃Si lay about 0.1 to 0.2 eV per atom above measured ones, but those of Pt's alloys with Cr or Fe (CrPt₃, FePt, FePt₃ and Fe₃Pt) lay about as far below.", "r²SCAN can give a metal moments that are too large, or that the real one lacks, and can choose the wrong order."], "structure": {"cell": {"a": 4.163, "b": 10.377, "c": 7.422}, "sites": [["Sc", "4c", 0, 0.0745, 0.25], ["Fe", "4c", 0, 0.7852, 0.25], ["In", "8f", 0, 0.3642, 0.0492]], "relaxed_in": "r²SCAN", "before_relaxation": {"source": "a guess, made by putting other elements into a known structure and scaling its cell", "space_group": "Cmcm", "cell": {"a": 4.224, "b": 10.2, "c": 7.146}, "sites": [["Sc", "4c", 0, 0.0686, 0.25], ["Fe", "4c", 0, 0.7876, 0.25], ["In", "8f", 0, 0.3571, 0.0498]]}}, "values": {"formation_energy_eV_per_atom": -0.142, "energy_above_hull_meV_per_atom": 208, "cohesive_energy_eV_per_atom": 3.51, "band_gap_eV": 0.0, "states_at_fermi_level_per_eV_per_atom": 0.54, "unenhanced_sommerfeld_coefficient_mJ_per_K2_per_mol_of_atoms": 1.28, "density_g_per_cm3": 6.85, "volume_Å3_per_atom": 20.04, "magnetic_order": "ferromagnetic", "kind_of_order_is_decided_in_this_method": true, "net_moment_μB_per_formula_unit": 2.17, "dimensions_of_bonding": 3, "is_polar": false, "nearest_neighbours_Å": {"Fe–In": 2.69, "Sc–Fe": 3.0}, "neighbours": {"Sc": "3 Fe (1 at 3.00 and 2 at 3.02 Å) and 10 In (4 at 3.11 and 6 at 3.36 Å)", "Fe": "6 In (4 at 2.69 and 2 at 2.71 Å) and 3 Sc (1 at 3.00 and 2 at 3.02 Å)", "In": "3 Fe (2 at 2.69 and 1 at 2.71 Å), 4 In (1 at 2.91, 1 at 2.98 and 2 at 3.24 Å) and 5 Sc (2 at 3.11 and 3 at 3.36 Å)"}, "lowest_mixture_of_other_formulas": [{"formula": "ScIn2", "space_group": "Cmmm", "share_of_atoms": 0.75, "formation_energy_eV_per_atom": -0.467, "structure_is_from": "the Materials Project"}, {"formula": "Fe", "share_of_atoms": 0.25}], "energy_above_that_mixture_meV_per_atom": 208}, "notes_on_the_results": {"notes": ["DFT reaches this structure both by itself and after a learned potential has taken the relaxation's first steps. No distortion of lower symmetry was looked for, except any that an order of spins or orbitals brings, so the crystal may be unstable against one."]}, "run_times": {"relaxation_and_ground_state": ["The learned potential PET-OMat, first guess at the structure, which DFT may not use (8 atoms): 10 s on 4 vCPUs (AMD EPYC).", "r²SCAN single point, 7 runs (8 atoms): from 13 s (72 k-points, spin-polarised) to 45 s (288 k-points, spin-polarised, light settings) on 4 vCPUs (AMD EPYC), summing to 2.6 min.", "r²SCAN single point, 13 runs (spin-polarised): from 10 s (16 atoms, 144 k-points, light settings) to 46 s (32 atoms, 144 k-points) on 16 vCPUs (AMD EPYC), summing to 4.2 min.", "r²SCAN relaxation, 8 runs (spin-polarised): from 12 s (8 atoms, 120 k-points, 5 steps) to 59 s (32 atoms, 64 k-points, 5 steps) on 16 vCPUs (AMD EPYC), summing to 4.2 min.", "r²SCAN single point with band energies (8 atoms, 576 k-points, bands at 244 k-points, spin-polarised): 21 s on 16 vCPUs (AMD EPYC).", "Together these used 2.5 vCPU-hours."]}}